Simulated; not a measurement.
{"formula": "BaLa2(TeO6)(O2)", "space_group": "P-1", "property": "electric field gradients and quadrupole couplings", "method": {"name": "r²SCAN", "program": "dft", "known_error": "In our tests on 74 crystals, 83 quadrupole couplings of various elements lay typically 10% from the measured ones, and within 25% four times in five, though small ones can be far off."}, "notes": ["The gradients are for atoms at rest. Vzz is the tensor's principal value of largest size. A coupling is the size of eQVzz/h, for the isotope's tabulated quadrupole moment Q (Stone, IAEA, INDC(NDS)-0833, 2021). A site's number counts its element's sites in the structure's order.", "Spin–orbit coupling is left out, which can move the gradients at and beside Te. In our tests it moved some heavy elements' by next to nothing, and Bi's in Bi₂Se₃ by over half.", "The remaining notes are on the crystal's structure and ground state.", "The gap in r²SCAN is typically 20 to 30% too narrow, by our tests."], "values": {"sites": {"Ba": {"Vzz_1e21_V_per_m2": -23.5, "asymmetry": 0.3, "isotope": "137Ba", "quadrupole_coupling_size_MHz": 134, "highest_NQR_line_MHz": 68.0}, "La": {"Vzz_1e21_V_per_m2": 9.81, "asymmetry": 0.44, "Vzz_axis": "at 75° to its shortest bond (to O)", "isotope": "139La", "quadrupole_coupling_size_MHz": 48.8, "highest_NQR_line_MHz": 10.3}, "Te": {"Vzz_1e21_V_per_m2": -7.4, "asymmetry": 0.44}, "O1": {"Vzz_1e21_V_per_m2": 11.0, "asymmetry": 0.09, "isotope": "17O", "quadrupole_coupling_size_MHz": 6.81, "highest_NQR_line_MHz": 2.04}, "O2": {"Vzz_1e21_V_per_m2": 9.32, "asymmetry": 0.05, "isotope": "17O", "quadrupole_coupling_size_MHz": 5.77, "highest_NQR_line_MHz": 1.73}, "O3": {"Vzz_1e21_V_per_m2": 9.79, "asymmetry": 0.17, "isotope": "17O", "quadrupole_coupling_size_MHz": 6.06, "highest_NQR_line_MHz": 1.81}, "O4": {"Vzz_1e21_V_per_m2": 29.3, "asymmetry": 0.2, "isotope": "17O", "quadrupole_coupling_size_MHz": 18.1, "highest_NQR_line_MHz": 5.39}}}, "structure": {"cell": {"a": 5.724, "b": 5.876, "c": 7.22, "alpha": 74.22, "beta": 79.75, "gamma": 70.42}, "sites": [["Ba", "1a", 0, 0, 0], ["La", "2i", 0.4156, 0.3387, 0.3326], ["Te", "1b", 0, 0, 0.5], ["O", "2i", 0.1122, 0.1874, 0.2605], ["O", "2i", 0.2365, 0.0642, 0.6272], ["O", "2i", 0.2605, 0.7016, 0.4555], ["O", "2i", 0.4066, 0.6195, 0.008]], "relaxed_in": "r²SCAN", "starting_structure": "a calculated one from the Alexandria database"}, "ground_state": {"method": "r²SCAN", "program": "dft", "energy_above_hull_meV_per_atom": 118, "magnetic_order": "none"}, "run_times": {"this_property": ["r²SCAN single point with electric field gradients (12 atoms, 196 k-points): 12 s on 16 vCPUs (AMD EPYC)."]}}